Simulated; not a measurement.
{"formula": "In2Nb6VCl18", "space_group": "R-3", "property": "lattice thermal conductivity", "of": {"temperature_K": 600}, "method": {"name": "the phonons' Boltzmann equation by relaxation times, with three-phonon and isotope scattering but none by spins, and wave-like tunnelling between branches, on forces from r²SCAN+U", "program": "The DFT code and phono3py 4.13, with our own scripts for the force constants", "known_error": "In our tests near 300 K, some in PBEsol, crystals that were too anharmonic for this method or had imaginary modes came out at 0.3 to 4 times the measured value."}, "notes": ["The crystal is taken as perfectly ordered, and any mixing of its elements on one kind of site, as in a solid solution, would usually lower the conductivity, and greatly if their masses differ widely.", "The forces are those of the ferromagnetic state that was calculated, at 0 K. Heat that the spins carry is left out, and so is their scattering of phonons. That scattering would lower the lattice's part, above all where the spins are disordered. In our test at 300 K, MnF₂, MnO and MnTe, and NiO and Fe₂O₃ with a U, came out at 0.7 to 1.4 times their measured conductivities, but Cr₂O₃ at 3.4 times.", "Wavevectors q are in the reciprocal axes of the conventional cell.", "The remaining notes are on the crystal's structure and ground state.", "In our tests on five chlorides and bromides, the gap in r²SCAN with a U was up to 1.5 eV too narrow.", "r²SCAN+U can choose the wrong magnetic order, or give one to a crystal that really has none."], "caution": "Some of these results are doubtful; see the notes after them.", "structure": {"cell": {"a": 9.193, "c": 25.333}, "sites": [["In", "6c", 0, 0, 0.2787], ["Nb", "18f", 0.0438, 0.2017, 0.5471], ["V", "3a", 0, 0, 0], ["Cl", "18f", 0.0298, 0.2414, 0.942], ["Cl", "18f", 0.0484, 0.2438, 0.1675], ["Cl", "18f", 0.0507, 0.2364, 0.3889]], "relaxed_in": "r²SCAN+U (U = 1 eV on V)", "starting_structure": "a calculated one from the Materials Cloud three-dimensional crystals database, as copied in the data set Massive Atomic Diversity"}, "values": {"conductivity_W_per_m_K": null}, "ground_state": {"method": "r²SCAN+U", "program": "dft", "energy_above_hull_meV_per_atom": 9, "magnetic_order": "ferromagnetic", "kind_of_order_is_decided_in_this_method": false}, "notes_on_the_results": {"notes": ["The conductivity isn't settled, since the fitted force constants give imaginary phonons, among them one of 5i cm⁻¹ at q = (7/12, −1/2, 7/12) (in the Brillouin zone of R-3), moving the atoms mostly perpendicular to c, with 97% of its kinetic energy on In, which may be the fit's error or a real instability.", "With the imaginary modes simply left out, phono3py gives 0.37 W/(m K) at 600 K, as a mean over directions, with principal values from 0.34 to 0.39. That is by relaxation times and tunnelling, and without four-phonon scattering. It may be far off, and counts as no value. In our test in DFT, five real crystals with modes of up to 110i cm⁻¹ came out at 0.3 to 1.9 times their measured conductivities.", "In its harmonic spectrum, by frozen waves, a mode at Γ or on the zone's boundary is too soft, beside the calculation's noise, to be sure of its frequency or that it's real.", "The remaining notes are on the crystal's structure and ground state.", "The magnetic order is undecided, since the lowest states are too close to rank with confidence. The spins lie 9.2 Å or more apart and hardly couple, so they would be paramagnetic at all but the lowest temperatures."]}, "run_times": {"this_property": ["Drawing of randomly displaced supercells: 3 s on 4 vCPUs (AMD EPYC).", "r²SCAN+U single point, 56 runs (spin-polarised): from 34 s (81 atoms, 4 k-points) to 3.2 min (135 atoms, 4 k-points) on 16 vCPUs, summing to 73 min.", "PBEsol+U single point (27 atoms, 16 k-points, spin-polarised): 11 s on 4 vCPUs (AMD EPYC).", "PBEsol+U single point (27 atoms, 4×4×4 k-mesh, spin-polarised): 15 s on 16 vCPUs (AMD EPYC).", "PBEsol+U relaxation, 2 runs (27 atoms, spin-polarised): 17 s (4×4×4 k-mesh, 2 steps) and 24 s (50 k-points, 7 steps) on 16 vCPUs (AMD EPYC).", "PBEsol+U single point with band energies, 2 runs (27 atoms, 4×4×4 k-mesh, spin-polarised): 27 s (bands at 41 k-points) and 31 s (bands at 18 k-points) on 16 vCPUs.", "PBEsol+U DFPT permittivity and Born charges with their ground state (27 atoms, 4×4×4 k-mesh, further k-points of its own for the field's response, spin-polarised): 3.0 min on 16 vCPUs (Intel Xeon).", "phono3py, harmonic phonons, after a fit of force constants to given forces (27 atoms, 225 q-points): 2.2 min on 16 vCPUs (AMD EPYC).", "phono3py, phonon Boltzmann transport by relaxation times with three-phonon scattering, after a fit of force constants to given forces (27 atoms, 225 q-points): 4.7 min on 16 vCPUs (AMD EPYC).", "Together these used 23 vCPU-hours."]}}